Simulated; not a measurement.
{"formula": "Sc3Au2Hg3", "space_group": "P-62m", "property": "plasma frequency and Fermi velocity", "method": {"name": "r²SCAN", "program": "The DFT code and BoltzTraP2 26.3.1", "known_error": "In our tests on 28 metals, its plasma frequencies missed the measured ones by 13% in the median and were mostly too high, most of all in the magnets Fe and FeSn, at 1.7 and 2.6 times the measured."}, "notes": ["BoltzTraP2 interpolated the bands from 280 irreducible k-points. The sums over the Fermi surface are at 300 K, without spin–orbit coupling. The plasma frequency is Drude's, unscreened. All electrons are taken to have one mean free path λ, which isn't calculated. Correlations that make electrons heavier are left out."], "structure": {"cell": {"a": 7.499, "c": 3.388}, "sites": [["Sc", "3f", 0.4097, 0, 0], ["Au", "2d", "1/3", "2/3", 0.5], ["Hg", "3g", 0.7681, 0, 0.5]], "relaxed_in": "r²SCAN", "starting_structure": "a calculated one from the Alexandria database"}, "values": {"plasma_frequency_eV": 4.78, "rms_fermi_velocity_1e5_m_per_s": 5.08, "resistivity_times_mean_free_path_1e-16_ohm_m2": 11.7, "lowest_plasma_frequency_eV": 3.89, "highest_plasma_frequency_eV": 6.18, "resistivity_times_mean_free_path_along_best_axis_1e-16_ohm_m2": 6.99, "resistivity_times_mean_free_path_along_worst_axis_1e-16_ohm_m2": 17.8}, "ground_state": {"method": "r²SCAN", "program": "dft", "energy_above_hull_meV_per_atom": 0, "magnetic_order": "none"}, "notes_on_the_results": {"notes": ["The plasma frequency is 3.89 eV in the ab plane and 6.18 along c, with a root mean square of 4.78. On their own k-mesh, these sums have 0.70 states per eV and atom at the Fermi level.", "The resistivity times λ is 17.8 × 10⁻¹⁶ Ω m² in the ab plane and 6.99 along c, with a harmonic mean of 11.7."]}, "run_times": {"this_property": ["r²SCAN single point with band energies, 2 runs (8 atoms, 324 k-points): 33 s (bands at 64 k-points) and 45 s (bands at 120 k-points) on 4 vCPUs (Intel Xeon).", "r²SCAN single point with band energies, 3 runs (8 atoms, 324 k-points): from 18 s (bands at 280 k-points) to 56 s (bands at 320 k-points) on 16 vCPUs (Intel Xeon), summing to 1.8 min.", "BoltzTraP2, band interpolation and Boltzmann transport, 3 runs (8 atoms, 6 bands): from 7 s (120 irreducible k-points) to 10 s (280 irreducible k-points) on 4 vCPUs (AMD EPYC), summing to 27 s.", "Together these used 36 vCPU-minutes."]}}